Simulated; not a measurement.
{"formula": "Hf2CuAu", "space_group": "P4mm", "property": "relaxed structure and formation energy", "method": {"name": "r²SCAN", "program": "our DFT code", "known_error": "On alloys and other crystals with few anions or none in our tests, it missed measured formation enthalpies by 0.05 eV per atom and volumes by 1.5% on average. Its competing phases and elements may have used any of our builds. Put on one zero, their energies agreed within 0.13 meV per atom in nine of ten, but about one magnetic run in fifty ended in another state."}, "notes": ["A learned potential took the relaxation's first steps, and DFT finished it. No distortion of lower symmetry was looked for, except any that an order of spins or orbitals brings, so the crystal may be unstable against one.", "The values with spin–orbit coupling rest on a further run, with no atom moved. All the others leave it out. In our tests on six compounds, our DFT code and VASP differed by 0.01 eV per atom on average in the coupling's effect on the formation energy.", "The hull is built from a list of measured and predicted phases of these elements, in the same method. Most of those were relaxed by a learned potential and then loosely by DFT, which in a few left the potential's cell as it was.", "In our tests the cohesive energies of 22 transition metals missed by 0.4 eV per atom on average, and a compound carries its elements' errors in proportion.", "The states at the Fermi level are averaged over about 0.1 eV.", "A label such as Hf1 counts that element's sites, in the structure's order.", "The formation energy is relative to hcp Hf, fcc Cu and fcc Au.", "Our list of phases has no other structure of this formula, so none was compared."], "values": {"formation_energy_eV_per_atom": -0.372, "energy_above_hull_meV_per_atom": 17, "cohesive_energy_eV_per_atom": 5.38, "band_gap_eV": 0.0, "states_at_fermi_level_per_eV_per_atom": 0.54, "unenhanced_sommerfeld_coefficient_mJ_per_K2_per_mol_of_atoms": 1.27, "density_g_per_cm3": 14.22, "volume_Å3_per_atom": 18.02, "magnetic_order": "none", "formation_energy_with_spin_orbit_eV_per_atom": -0.388, "band_gap_with_spin_orbit_eV": 0.0, "states_at_fermi_level_with_spin_orbit_per_eV_per_atom": 0.53, "dimensions_of_bonding": 3, "is_polar": true, "nearest_neighbours_Å": {"Cu–Au": 2.78, "Hf–Cu": 2.78, "Hf–Au": 2.85}, "neighbours": {"Hf1": "4 Au at 2.85 Å, 2 Cu at 2.98 and 3.35 Å and 8 Hf (4 at 3.06 and 4 at 3.38 Å)", "Hf2": "4 Cu at 2.78 Å, 2 Au at 2.85 and 3.47 Å and 8 Hf (4 at 3.06 and 4 at 3.38 Å)", "Cu": "4 Au at 2.78 Å and 6 Hf (4 at 2.78, 1 at 2.98 and 1 at 3.35 Å)", "Au": "4 Cu at 2.78 Å, 6 Hf (5 at 2.85 and 1 at 3.47 Å) and 4 Au at 3.38 Å"}, "shortest_distances_of_other_pairs_Å": {"Cu–Cu": 3.38}, "lowest_mixture_of_other_formulas": [{"formula": "Hf7Cu10", "space_group": "Cmce", "share_of_atoms": 0.425, "formation_energy_eV_per_atom": -0.19, "structure_is_from": "the Materials Project"}, {"formula": "HfAu", "space_group": "P4/nmm", "share_of_atoms": 0.35, "formation_energy_eV_per_atom": -0.584, "structure_is_from": "the Materials Project"}, {"formula": "Hf2Au", "space_group": "I4/mmm", "share_of_atoms": 0.225, "formation_energy_eV_per_atom": -0.461, "structure_is_from": "the Materials Project"}], "energy_above_that_mixture_meV_per_atom": 17}, "structure": {"cell": {"a": 3.376, "c": 6.326}, "sites": [["Hf", "1a", 0, 0, 0], ["Hf", "1b", 0.5, 0.5, 0.303], ["Cu", "1a", 0, 0, 0.5294], ["Au", "1b", 0.5, 0.5, 0.7541]], "relaxed_in": "r²SCAN", "before_relaxation": {"source": "a calculated one from the Open Quantum Materials Database", "space_group": "P4mm", "cell": {"a": 3.393, "c": 6.361}, "sites": [["Hf", "1a", 0, 0, 0], ["Hf", "1b", 0.5, 0.5, 0.3002], ["Cu", "1a", 0, 0, 0.525], ["Au", "1b", 0.5, 0.5, 0.7541]]}}, "notes_on_the_results": {"notes": ["No lower state came from starting with parallel spins."]}, "run_times": {"relaxation_and_ground_state": ["The learned potential PET-MAD, first guess at the structure, which DFT may not use (4 atoms): 9 s on 4 vCPUs (AMD EPYC).", "Our DFT code, r²SCAN single point, 4 runs (4 atoms): from 9 s (128 k-points, spin-polarised) to 16 s (432 k-points, spin-polarised, light settings) on 4 vCPUs (AMD EPYC), summing to 45 s.", "Our DFT code, r²SCAN relaxation (4 atoms, 512 k-points, 5 steps): 20 s on 4 vCPUs (AMD EPYC).", "Our DFT code, r²SCAN relaxation (4 atoms, 2,800 k-points, 5 steps): 19 s on 16 vCPUs (AMD EPYC).", "Our DFT code, r²SCAN single point with band energies (4 atoms, 576 k-points, bands at 269 k-points): 28 s on 4 vCPUs (AMD EPYC).", "Our DFT code, r²SCAN single point with density of states (4 atoms, 2,000 k-points): 35 s on 4 vCPUs (AMD EPYC).", "Our DFT code, r²SCAN+SOC single point with density of states (4 atoms, 2,000 k-points): 27 s on 16 vCPUs (AMD EPYC).", "Together these used 21 vCPU-minutes."]}}